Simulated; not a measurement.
{"material": "amorphous Hf₆₆Ti₂₈Nb₆ oxide", "family": "amorphous high-κ oxides", "design": {"base": "Hf", "second": "Ti", "second_percent": 28, "third": "Nb", "third_percent": 6, "fourth": null, "fourth_percent": 0, "nitrogen": 0}, "nominal_atomic_percent": {"Hf": 21.78, "Nb": 1.98, "O": 67.0, "Ti": 9.24}, "method": "One cell of this glass, which learned potentials quenched from the melt and DFT then relaxed. One cell's values scatter about the glass's. Springs kept the hot anions from pairing. So fast a quench leaves more disorder than a real glass has, and the composition may really crystallise or unmix. VASP then calculated the cells in r²SCAN+rVV10 at one k-point, without spin. A cell counts as relaxed if no force is over 0.15 eV/Å. A learned potential proposes how the ions follow a strain or a field, and directions in which it slides are pinned. That can leave one cell's modulus a fifth too high. The moduli are Voigt's averages, an upper bound. Neighbours are counted within 1.32 times the cation's usual distance to its three nearest anions, and their means are over the cations. The mean bond length averages each kind of bond's median. The formation energy is from the elements' crystals and molecules, whose runs had their own cutoff and k-meshes, with no correction. The electrons' responses are plain r²SCAN's. The spectrum is of independent electrons on a finer mesh, with the empty bands raised by HSE06's shift. Tauc's line is fitted where α is 30,000 to 200,000 per cm, and no gap is given where it ends well below the cells' lowest transitions. The index is at 633 nm, from ε∞ in a finite field, with that spectrum's dispersion.", "check_against_measurements": {"summary": "Against measurements on dense films and bulk glasses of oxides and oxynitrides, this method's mean error, and its root-mean-square error in a change, were: density 1% low and 5% (45 cases); Young's modulus 18% low and 21% (29 cases); index 1% high and 3% (34 cases); dielectric constant κ 3% low and 37% (76 cases); Tauc gap 13% low and 23% (31 cases, and 1 with no value). Over amorphous materials of all sorts, they were 1% high and 2% for 50 bond lengths, and 1% high and 13% for 53 coordination numbers. No formation energy or thermal conductivity was compared.", "properties": {"density": {"bar": "met", "least_change_taken_as_resolved": "12%"}, "Young's modulus": {"bar": "missed, with an error in a change of 21% (23% among films), against a bar of 11% and 64% for predicting no change", "least_change_taken_as_resolved": "26%"}, "refractive index": {"bar": "missed, with an error in a change of 4.1% among films, against a bar of 3.5% and 19% for predicting no change", "least_change_taken_as_resolved": "7%"}, "dielectric constant κ": {"bar": "missed, with an error in a change of 37% (45% among films), against a bar of 15% and 90% for predicting no change", "least_change_taken_as_resolved": "57%"}, "Tauc gap": {"bar": "missed, with an error in a change of 23%, against a bar of 9% and 39% for predicting no change", "least_change_taken_as_resolved": "26%"}, "mean bond length": {"bar": "missed, with an error in a change of 2.7% among films, against a bar of 2% and 22% for predicting no change", "least_change_taken_as_resolved": "4%"}, "mean coordination number": {"bar": "missed, with an error in a change of 13% (15% among films), against a bar of 10% and 69% for predicting no change", "least_change_taken_as_resolved": "17%"}}}, "atoms_in_the_cell": {"Hf": 22, "Nb": 2, "O": 67, "Ti": 9}, "density_g_per_cm3": 7.967, "youngs_modulus_gpa": 154.602, "mean_coordination": 6.333, "mean_bond_length_angstrom": 2.07, "formation_energy_ev_per_atom": -3.562, "static_dielectric_constant": 22.895, "refractive_index": 2.216, "tauc_gap_ev": 4.383, "bulk_modulus_gpa": 155.91, "shear_modulus_gpa": 57.915, "electronic_dielectric_constant": 4.717, "hse06_gap_between_levels_at_gamma_ev": 4.232, "failures": [], "structure_from_the_learned_potential": {"cubic_cell_side_angstrom": 10.562, "positions_angstrom": {"Hf": [[5.256, 8.845, 9.228], [9.076, 5.4, 1.91], [6.507, 2.977, 1.006], [2.518, 10.348, 6.645], [3.354, 3.875, 0.696], [1.582, 0.512, 1.835], [6.931, 1.711, 4.843], [6.098, 5.183, 5.007], [8.256, 7.446, 9.943], [0.631, 8.045, 3.97], [4.665, 2.806, 7.015], [0.171, 7.177, 7.114], [9.55, 2.385, 2.231], [2.04, 5.003, 4.114], [10.102, 0.523, 5.034], [0.042, 4.375, 9.586], [8.621, 0.028, 0.064], [10.387, 1.264, 8.118], [3.85, 2.115, 3.904], [5.41, 10.207, 2.3], [5.915, 9.104, 5.443], [2.671, 7.801, 1.338]], "Nb": [[8.002, 3.331, 7.499], [8.294, 8.521, 2.582]], "O": [[1.505, 7.579, 10.209], [6.6, 2.022, 6.876], [10.264, 0.841, 1.087], [3.489, 0.555, 2.659], [7.386, 10.097, 1.726], [9.247, 2.925, 8.967], [2.3, 1.958, 0.462], [6.873, 3.583, 9.272], [7.604, 10.38, 5.758], [0.936, 5.849, 8.345], [7.869, 3.875, 2.254], [9.078, 7.915, 8.116], [9.72, 7.158, 2.703], [9.488, 9.432, 3.772], [2.233, 3.043, 4.733], [1.194, 9.724, 5.076], [4.567, 8.308, 2.049], [1.033, 1.36, 6.308], [1.793, 0.521, 8.53], [6.656, 8.628, 3.569], [8.09, 1.847, 0.752], [5.054, 10.348, 0.168], [9.163, 8.693, 0.77], [8.632, 1.528, 3.854], [9.859, 6.994, 5.355], [5.48, 0.263, 4.343], [8.925, 4.985, 7.168], [4.694, 2.39, 0.368], [3.799, 5.486, 4.91], [9.828, 10.117, 6.863], [5.936, 4.603, 7.18], [6.318, 9.025, 7.41], [7.87, 5.95, 4.24], [4.199, 1.829, 8.604], [3.805, 9.827, 8.37], [0.665, 4.747, 5.752], [5.888, 1.92, 2.675], [10.277, 3.862, 1.04], [5.606, 7.07, 5.636], [0.953, 3.026, 8.295], [3.073, 3.967, 7.014], [3.972, 7.549, 10.075], [8.322, 0.662, 8.626], [3.71, 1.296, 5.926], [7.399, 6.936, 1.43], [1.727, 6.621, 2.856], [3.544, 6.721, 7.673], [0.564, 1.44, 3.362], [7.725, 3.766, 5.343], [3.611, 5.929, 1.331], [3.868, 8.969, 5.716], [6.448, 6.812, 9.243], [10.105, 4.484, 3.527], [1.821, 4.82, 10.38], [3.181, 3.683, 2.676], [7.302, 9.254, 9.649], [5.591, 5.508, 3.104], [9.269, 5.774, 10.379], [1.452, 9.11, 2.408], [9.264, 2.131, 6.519], [1.814, 7.046, 5.415], [2.47, 9.911, 0.275], [4.038, 4.799, 9.361], [10.341, 10.072, 9.498], [5.815, 4.889, 0.569], [5.285, 3.158, 4.918], [1.466, 8.629, 7.62]], "Ti": [[8.136, 9.735, 7.586], [3.621, 0.921, 9.992], [2.706, 6.244, 9.26], [3.647, 7.063, 5.944], [9.214, 5.109, 5.112], [5.405, 6.404, 1.681], [5.811, 5.084, 9.087], [1.42, 9.363, 9.361], [1.522, 3.302, 6.516]]}}, "structure_relaxed_by_dft": {"cubic_cell_side_angstrom": 10.538, "positions_angstrom": {"Hf": [[5.258, 8.815, 9.191], [9.101, 5.407, 1.925], [6.501, 3.016, 1.087], [2.503, 10.313, 6.651], [3.322, 3.813, 0.693], [1.58, 0.496, 1.817], [6.91, 1.718, 4.815], [6.07, 5.169, 4.971], [8.265, 7.429, 9.912], [0.635, 8.042, 3.953], [4.642, 2.821, 7.009], [0.212, 7.076, 7.053], [9.542, 2.361, 2.209], [1.981, 4.983, 4.089], [10.085, 0.536, 5.016], [0.037, 4.35, 9.583], [8.56, 0.056, 0.047], [10.356, 1.258, 8.095], [3.819, 2.113, 3.921], [5.389, 10.159, 2.297], [5.892, 9.099, 5.427], [2.669, 7.773, 1.33]], "Nb": [[7.971, 3.325, 7.483], [8.273, 8.507, 2.567]], "O": [[1.447, 7.528, 10.222], [6.567, 2.04, 6.859], [10.227, 0.808, 1.071], [3.491, 0.578, 2.626], [7.354, 10.086, 1.715], [9.233, 2.901, 8.959], [2.292, 1.932, 0.442], [6.873, 3.597, 9.212], [7.574, 10.38, 5.734], [0.947, 5.798, 8.355], [7.928, 3.861, 2.288], [9.105, 7.845, 8.099], [9.734, 7.179, 2.662], [9.468, 9.426, 3.763], [2.2, 3.056, 4.759], [1.195, 9.707, 5.073], [4.577, 8.262, 2.016], [1.027, 1.357, 6.316], [1.767, 0.447, 8.528], [6.622, 8.645, 3.55], [8.045, 1.865, 0.743], [5.042, 10.294, 0.168], [9.137, 8.692, 0.761], [8.63, 1.545, 3.845], [9.809, 7.0, 5.313], [5.423, 0.276, 4.343], [8.906, 4.992, 7.165], [4.72, 2.375, 0.414], [3.776, 5.484, 4.864], [9.807, 10.083, 6.834], [5.909, 4.623, 7.145], [6.329, 8.961, 7.38], [7.856, 5.942, 4.189], [4.093, 1.924, 8.621], [3.888, 9.889, 8.313], [0.646, 4.794, 5.827], [5.904, 1.963, 2.744], [10.304, 3.851, 1.068], [5.594, 7.06, 5.567], [0.982, 2.989, 8.313], [3.06, 4.015, 7.01], [3.902, 7.558, 10.018], [8.258, 0.668, 8.567], [3.676, 1.312, 5.939], [7.41, 6.92, 1.455], [1.744, 6.607, 2.841], [3.566, 6.684, 7.649], [0.59, 1.448, 3.338], [7.703, 3.772, 5.33], [3.635, 5.896, 1.297], [3.848, 8.939, 5.709], [6.428, 6.825, 9.229], [10.184, 4.567, 3.553], [1.821, 4.797, 10.364], [3.116, 3.67, 2.675], [7.292, 9.226, 9.616], [5.6, 5.329, 3.041], [9.245, 5.743, 10.373], [1.481, 9.092, 2.413], [9.241, 2.125, 6.5], [1.794, 7.036, 5.407], [2.44, 9.86, 0.25], [4.041, 4.779, 9.369], [10.238, 10.038, 9.442], [5.887, 4.913, 0.528], [5.238, 3.17, 4.929], [1.465, 8.56, 7.628]], "Ti": [[8.136, 9.687, 7.566], [3.619, 0.883, 9.952], [2.698, 6.204, 9.241], [3.641, 7.031, 5.917], [9.192, 5.118, 5.111], [5.414, 6.342, 1.678], [5.801, 5.094, 9.04], [1.326, 9.283, 9.36], [1.519, 3.317, 6.542]]}}, "run_times": ["melt and quench on the learned potential PET-MAD-S 1.6 (with VASP's single points, to correct its pressure), 6 runs (97 to 103 atoms): 6,106 to 11,643 s each on 4 vCPUs (AMD EPYC, Intel Xeon).", "r²SCAN+rVV10 relaxation in VASP, 6 runs (97 to 103 atoms): 323 to 2,230 s each on 16 vCPUs (AMD EPYC, Intel Xeon).", "r²SCAN response to a field in VASP, 4 runs (97 to 103 atoms): 1,819 to 2,492 s each on 16 vCPUs (AMD EPYC).", "r²SCAN+rVV10 force constants in VASP, 4 runs (97 to 103 atoms): 936 to 1,815 s each on 16 vCPUs (AMD EPYC).", "r²SCAN+rVV10 elastic constants in VASP, 6 runs (97 to 103 atoms): 1,133 to 3,286 s each on 16 vCPUs (AMD EPYC, Intel Xeon).", "HSE06 levels in VASP, 4 runs (97 to 103 atoms): 187 to 370 s each on 16 vCPUs (AMD EPYC, Intel Xeon).", "r²SCAN optical spectrum in VASP, 4 runs (97 to 103 atoms): 536 to 741 s each on 16 vCPUs (AMD EPYC, Intel Xeon)."]}